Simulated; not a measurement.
{"material": "amorphous SiO₂/largely crystalline HfO₂ with an oxide layer of 50% Ca and 50% Ce, at 10.9×10¹⁴ cations/cm²", "family": "thinner and thicker dipole layers between amorphous silica and largely crystalline hafnia", "design": {"dopant": "Ca", "codopant": "Ce", "share": 50, "cations": 12}, "added_cations_1e14_per_cm2": {"Ca": 5.44, "Ce": 5.44}, "method": "Learned potentials made this structure. NEP89 quenched the two films, and PET-MAD relaxed them, and then, with every mass set to 25 u, melted the middle of the stack at 5000 K, held it at 3200 K for 4.5 ps, cooled it to 1400 K in 9 ps and then to 100 K, and relaxed it. r²SCAN at 500 eV (PAW, Γ point, dipole correction) then relaxed it for up to 12 steps, towards 0.12 eV/Å. Atoms tagged 0 stayed where the potentials put them, and those tagged 2 moved as one body. The undoped stacks' and crystalline oxides' values were calculated beforehand in the DFT code, with the same PAW files. A threshold shift is the vacuum step of a blank, which is the same stack with a layer of HfO₂, less this stack's. The blank's layer has as many cations as this one. What HSE06 adds to the blank is taken from a blank with eight. No cell was tested for whether bonds still join the silica to the hafnia.", "check_against_measurements": "At this dose the method failed its check. With La, Al and Y, mean shifts from the blank were 0.37 V off, where predicting no shift gives 0.29, though the three came out in the measured order. From the stack with no layer, which wasn't the check's zero, they were 0.20 V off. The measured values were interpolated or scaled from other doses, and the other elements and quantities are unchecked at this one. No measured shift was compared for Ca. No measured shift was compared for Ce.", "limits": "There is no silicon channel, gate metal or fixed charge, and the layer was put at the interface by hand. The potentials have no explicit long-range electrostatics. PET-MAD's energies favour large dipoles more than r²SCAN's do, so it probably exaggerates differences between layers. The slab's free faces can set its gap. The melt's height is fixed by an assumed volume for each oxide, which the added thickness mostly repeats.", "note": "This is one small glass. Its step scatters from glass to glass by 0.6 to 1.2 V, depending on the layer, so only the mean of many is a prediction. A state's shares are as the DFT code divides it among the atoms, and another division would give other shares.", "zero_of_the_shifts": "The blank only adds HfO₂ to HfO₂, which should shift nothing, yet its vacuum step lies 0.41 ± 0.05 V from that of the stack with no layer, for an unknown cause. So the zero of these shifts is unsure by about that much, and those from the blank were mostly more negative than the measured ones.", "threshold_shift_of_all_cells_V": {"mean": -0.842, "standard_error": 0.06, "cells": 122, "mean_from_the_stack_with_no_layer": -0.416}, "r2SCAN": {"vacuum_step_hafnia_less_silica_eV": 0.582, "slab_gap_eV": 1.976, "highest_filled_state_shares": {"Si": 0.0, "O": 0.92, "Hf": 0.02, "Ca": 0.02, "Ce": 0.04}, "lowest_empty_state_shares": {"Si": 0.0, "O": 0.04, "Hf": 0.0, "Ca": 0.0, "Ce": 0.96}, "threshold_shift_V": -1.93, "largest_force_left_eV_per_angstrom": 0.47, "dopants": {"Ca": {"effective_coordination_number": 4.54, "oxygen_bond_angstrom": 2.298, "share_of_its_oxygens_on_Si": 0.55, "share_of_its_oxygens_on_Hf": 0.36}, "Ce": {"effective_coordination_number": 5.18, "oxygen_bond_angstrom": 2.237, "share_of_its_oxygens_on_Si": 0.33, "share_of_its_oxygens_on_Hf": 0.6}}, "Si_O_Si_bridges": 41, "oxygens_on_one_Si": 14, "O_O_bonds": 0}, "structure_from_the_learned_potentials": {"cell_angstrom": [10.5, 10.5, 30.0], "elements": "Si O Si Si Si O O O O Si O O Si O O O O O Si O O Si O O Si Si O Si O Si O O O O Si O O Si O Si O O O Si Si O Si Si Si O Si O O O Si O O O O O O O O Si O O O O O Si O O O Hf Hf Hf Hf Hf Hf O Hf O Hf O O O O O Hf Hf O O O O Hf O O O Hf O O O O O Hf O O O O Hf Hf Hf Hf O O O O O O O O Hf O Hf O O O Hf O O O O Hf O O O O Hf O Hf O O Hf O O O Ca O Ca O O Ce Ce Ca O O O Ce Ce Ce O O Ca O Ca O Ca O O O O Ce O O", "tags": "111101100011101111100011001001100010010001111001001111000110010000110111121221211111212122211222211112121211212212112211112112211122112222221222111111111111111111111111111111", "positions_angstrom": [[9.059, 8.962, 11.417], [9.585, 10.458, 11.619], [8.888, 2.573, 16.195], [2.614, 7.865, 9.211], [8.864, 7.868, 6.175], [10.332, 2.374, 11.669], [1.92, 7.667, 10.649], [5.533, 2.681, 6.513], [7.373, 4.471, 5.873], [2.384, 2.802, 8.728], [1.993, 9.094, 13.033], [9.285, 4.106, 10.119], [5.071, 4.787, 11.627], [10.433, 10.126, 8.403], [5.402, 10.491, 10.35], [8.741, 1.319, 9.6], [8.979, 8.355, 9.927], [3.359, 1.631, 9.536], [7.793, 7.57, 9.172], [9.747, 3.645, 5.224], [7.304, 3.575, 8.317], [9.928, 2.061, 5.604], [7.3, 2.633, 15.703], [10.18, 8.051, 12.116], [4.35, 5.27, 8.632], [6.373, 3.944, 7.023], [3.286, 9.365, 9.207], [0.784, 9.171, 7.391], [3.167, 4.187, 8.513], [2.159, 5.165, 12.539], [1.086, 4.752, 11.358], [6.188, 0.344, 5.494], [8.029, 0.079, 7.339], [1.421, 7.861, 8.077], [0.206, 3.611, 10.707], [2.064, 2.247, 7.265], [4.922, 0.519, 7.846], [4.644, 6.74, 15.912], [10.311, 8.581, 6.254], [8.949, 4.845, 6.005], [3.718, 6.763, 8.712], [1.609, 6.592, 13.055], [7.461, 8.971, 11.887], [8.488, 4.644, 8.85], [4.17, 0.196, 9.242], [1.906, 10.106, 6.708], [2.13, 1.106, 6.132], [9.064, 1.427, 11.249], [5.07, 1.144, 6.346], [5.334, 5.141, 7.364], [5.99, 8.993, 11.016], [4.915, 8.312, 11.918], [5.013, 3.186, 12.006], [7.767, 5.971, 9.382], [7.746, 10.481, 5.733], [3.649, 1.097, 5.548], [9.071, 6.394, 5.5], [5.21, 4.808, 9.949], [5.582, 7.375, 14.714], [9.815, 1.931, 7.233], [0.899, 1.515, 5.133], [4.484, 5.089, 15.881], [9.45, 4.824, 7.562], [9.256, 0.728, 8.172], [8.181, 7.773, 7.66], [7.981, 8.925, 5.294], [3.612, 5.451, 11.879], [5.413, 6.979, 17.333], [8.751, 1.072, 5.016], [1.332, 7.945, 12.156], [6.379, 8.194, 9.632], [1.016, 2.953, 9.486], [1.706, 8.943, 20.999], [6.948, 9.129, 24.554], [5.194, 7.736, 19.289], [8.698, 6.545, 23.456], [5.196, 1.293, 23.453], [3.618, 5.099, 20.874], [5.196, 6.543, 23.457], [8.308, 5.998, 17.506], [6.901, 5.262, 20.795], [8.343, 9.279, 17.394], [8.912, 2.35, 19.697], [3.472, 0.992, 19.372], [1.695, 10.424, 24.924], [6.297, 4.183, 19.017], [10.451, 5.136, 22.976], [1.703, 5.946, 21.241], [10.447, 9.132, 24.555], [1.696, 6.543, 23.46], [10.443, 10.386, 22.971], [0.114, 8.964, 19.069], [1.68, 1.046, 21.279], [3.445, 10.381, 22.969], [10.447, 3.88, 24.557], [6.948, 2.406, 23.165], [1.694, 2.73, 24.981], [5.174, 6.407, 21.269], [9.66, 5.736, 16.028], [3.409, 8.936, 18.946], [0.298, 3.484, 19.96], [8.698, 7.981, 24.982], [3.318, 2.134, 15.278], [5.196, 10.422, 24.926], [6.872, 10.213, 20.739], [10.448, 7.662, 23.165], [1.269, 5.5, 16.24], [1.994, 9.945, 16.109], [8.695, 10.422, 24.93], [3.415, 10.049, 20.831], [8.698, 1.294, 23.455], [3.447, 9.13, 24.554], [8.853, 7.728, 18.601], [1.696, 7.983, 24.984], [5.19, 1.071, 21.28], [6.17, 9.563, 18.85], [6.949, 10.38, 22.97], [3.446, 7.656, 23.168], [5.157, 8.999, 21.028], [10.424, 0.977, 19.264], [3.574, 6.334, 19.268], [5.136, 2.427, 19.689], [10.446, 2.414, 23.162], [1.722, 2.163, 19.503], [8.652, 6.312, 21.437], [6.948, 7.656, 23.166], [8.694, 5.172, 24.927], [10.394, 10.062, 20.802], [8.788, 1.019, 21.338], [10.311, 6.373, 19.372], [5.197, 2.73, 24.979], [3.443, 5.129, 22.974], [10.244, 5.166, 20.914], [5.275, 3.86, 21.182], [6.944, 5.13, 22.971], [3.446, 2.407, 23.166], [5.195, 5.171, 24.929], [3.445, 3.878, 24.557], [8.698, 2.731, 24.983], [1.694, 1.295, 23.452], [10.406, 7.535, 17.063], [5.197, 7.981, 24.98], [6.947, 3.878, 24.555], [1.696, 5.173, 24.936], [7.595, 5.136, 15.16], [2.228, 3.99, 13.602], [3.319, 2.013, 13.065], [5.21, 1.924, 17.648], [6.208, 2.265, 10.331], [8.472, 3.917, 20.804], [3.234, 3.532, 19.655], [6.924, 0.33, 17.137], [2.313, 3.81, 15.946], [7.461, 6.85, 13.704], [1.789, 2.106, 17.506], [9.153, 1.002, 16.073], [7.039, 6.915, 19.52], [3.48, 0.535, 16.99], [1.693, 7.5, 19.072], [4.222, 9.096, 14.005], [6.38, 5.336, 12.345], [3.286, 7.562, 15.642], [10.498, 10.229, 17.183], [7.729, 1.99, 11.891], [6.958, 3.41, 13.608], [8.564, 9.095, 20.444], [1.15, 7.882, 15.177], [9.942, 3.633, 15.572], [4.66, 0.307, 13.207], [9.57, 6.9, 14.532], [8.69, 2.977, 17.79], [6.606, 4.65, 16.978], [5.238, 10.124, 15.988], [7.072, 1.401, 19.471]]}, "structure_after_r2SCAN": {"cell_angstrom": [10.5, 10.5, 30.0], "elements": "Si O Si Si Si O O O O Si O O Si O O O O O Si O O Si O O Si Si O Si O Si O O O O Si O O Si O Si O O O Si Si O Si Si Si O Si O O O Si O O O O O O O O Si O O O O O Si O O O Hf Hf Hf Hf Hf Hf O Hf O Hf O O O O O Hf Hf O O O O Hf O O O Hf O O O O O Hf O O O O Hf Hf Hf Hf O O O O O O O O Hf O Hf O O O Hf O O O O Hf O O O O Hf O Hf O O Hf O O O Ca O Ca O O Ce Ce Ca O O O Ce Ce Ce O O Ca O Ca O Ca O O O O Ce O O", "tags": "111101100011101111100011001001100010010001111001001111000110010000110111121221211111212122211222211112121211212212112211112112211122112222221222111111111111111111111111111111", "positions_angstrom": [[8.949, 8.931, 11.473], [9.497, 10.419, 11.686], [7.564, 2.581, 16.248], [2.598, 7.85, 9.212], [8.864, 7.868, 6.175], [10.304, 2.342, 11.65], [1.83, 7.6, 10.601], [5.533, 2.681, 6.513], [7.373, 4.471, 5.873], [2.384, 2.802, 8.728], [1.75, 9.188, 12.794], [9.27, 4.088, 10.11], [5.001, 4.838, 11.616], [10.433, 10.126, 8.403], [5.356, 10.454, 10.353], [8.743, 1.282, 9.609], [8.9, 8.379, 9.955], [3.359, 1.633, 9.5], [7.749, 7.573, 9.175], [9.747, 3.645, 5.224], [7.304, 3.575, 8.317], [9.928, 2.061, 5.604], [6.066, 2.834, 15.573], [10.034, 7.951, 12.146], [4.35, 5.27, 8.632], [6.373, 3.944, 7.023], [3.257, 9.356, 9.212], [0.784, 9.171, 7.391], [3.167, 4.187, 8.513], [2.071, 5.164, 12.558], [1.026, 4.759, 11.348], [6.188, 0.344, 5.494], [8.029, 0.079, 7.339], [1.421, 7.861, 8.077], [0.189, 3.583, 10.71], [2.064, 2.247, 7.265], [4.922, 0.519, 7.846], [3.642, 6.86, 15.963], [10.311, 8.581, 6.254], [8.949, 4.845, 6.005], [3.718, 6.763, 8.712], [1.51, 6.617, 13.029], [7.356, 8.983, 11.909], [8.48, 4.64, 8.853], [4.144, 0.19, 9.239], [1.906, 10.106, 6.708], [2.13, 1.106, 6.132], [9.029, 1.401, 11.276], [5.07, 1.144, 6.346], [5.334, 5.141, 7.364], [5.91, 8.967, 11.039], [4.889, 8.264, 11.991], [5.01, 3.263, 12.04], [7.751, 5.971, 9.36], [7.746, 10.481, 5.733], [3.649, 1.097, 5.548], [9.071, 6.394, 5.5], [5.18, 4.814, 9.951], [4.714, 7.339, 14.803], [9.815, 1.931, 7.233], [0.899, 1.515, 5.133], [3.454, 5.21, 15.946], [9.45, 4.824, 7.562], [9.256, 0.728, 8.172], [8.181, 7.773, 7.66], [7.981, 8.925, 5.294], [3.522, 5.448, 11.875], [4.295, 7.072, 17.431], [8.751, 1.072, 5.016], [1.182, 7.907, 12.078], [6.322, 8.166, 9.647], [1.015, 2.958, 9.481], [0.379, 8.956, 20.984], [5.609, 9.112, 24.586], [3.846, 7.691, 19.397], [7.359, 6.528, 23.487], [3.857, 1.277, 23.484], [2.273, 5.091, 20.896], [3.857, 6.526, 23.488], [7.285, 6.087, 17.562], [5.567, 5.181, 20.844], [7.077, 9.042, 17.428], [7.621, 2.351, 19.71], [2.13, 0.965, 19.395], [0.356, 10.407, 24.955], [5.018, 4.132, 19.003], [9.112, 5.12, 23.007], [0.381, 5.929, 21.269], [9.108, 9.115, 24.586], [0.357, 6.527, 23.491], [9.105, 10.369, 23.002], [-1.321, 8.938, 19.142], [0.329, 1.049, 21.29], [2.106, 10.364, 23.0], [9.108, 3.863, 24.588], [5.609, 2.39, 23.196], [0.356, 2.713, 25.012], [3.832, 6.392, 21.297], [8.691, 5.839, 16.055], [2.138, 8.926, 18.971], [-1.007, 3.474, 19.969], [7.359, 7.964, 25.014], [2.368, 1.976, 15.416], [3.857, 10.405, 24.957], [5.535, 10.227, 20.82], [9.109, 7.645, 23.196], [0.207, 5.306, 15.881], [0.628, 9.939, 16.193], [7.356, 10.406, 24.961], [2.082, 10.056, 20.875], [7.359, 1.277, 23.486], [2.108, 9.113, 24.585], [7.44, 7.709, 18.9], [0.358, 7.967, 25.015], [3.865, 1.081, 21.292], [4.925, 9.493, 18.941], [5.61, 10.363, 23.001], [2.107, 7.639, 23.199], [3.823, 8.998, 21.089], [9.116, 0.968, 19.224], [2.264, 6.299, 19.267], [3.821, 2.422, 19.683], [9.107, 2.397, 23.193], [0.413, 2.156, 19.46], [7.33, 6.293, 21.451], [5.609, 7.64, 23.197], [7.355, 5.155, 24.958], [9.088, 10.092, 20.838], [7.493, 1.047, 21.353], [8.991, 6.372, 19.415], [3.858, 2.713, 25.01], [2.104, 5.112, 23.005], [8.939, 5.149, 20.949], [3.95, 3.849, 21.196], [5.605, 5.114, 23.002], [2.107, 2.39, 23.197], [3.856, 5.154, 24.96], [2.106, 3.861, 24.588], [7.359, 2.714, 25.014], [0.355, 1.279, 23.483], [9.702, 7.434, 17.08], [3.858, 7.964, 25.011], [5.608, 3.861, 24.586], [0.358, 5.156, 24.967], [6.75, 5.366, 15.223], [2.08, 4.013, 13.636], [3.675, 2.294, 13.653], [3.93, 1.786, 17.708], [6.124, 2.24, 10.442], [7.167, 3.894, 20.832], [1.922, 3.514, 19.682], [5.666, 0.236, 17.285], [1.513, 3.766, 15.994], [6.633, 7.109, 13.737], [0.645, 2.185, 17.477], [7.728, 0.98, 16.28], [5.702, 6.83, 19.592], [2.193, 0.379, 17.05], [0.352, 7.514, 19.043], [3.715, 9.163, 13.918], [6.292, 5.468, 12.284], [2.393, 7.786, 15.622], [9.121, 10.018, 17.161], [7.702, 2.005, 11.893], [7.08, 3.697, 13.661], [7.208, 9.085, 20.615], [0.299, 7.875, 15.108], [8.639, 3.525, 15.482], [4.506, 0.3, 13.17], [8.72, 7.026, 14.544], [7.371, 3.083, 17.798], [5.592, 4.82, 17.011], [4.102, 10.128, 15.964], [5.8, 1.365, 19.483]]}, "run_times": ["melt and quench of 2 cells with the learned potential PET-MAD, 64 runs (174 atoms): 2,897 to 6,172 s each on 4 vCPUs (AMD EPYC, Intel Xeon).", "r²SCAN relaxation, 128 runs (174 atoms): 492 to 6,508 s each on 16 vCPUs (AMD EPYC, Intel Xeon).", "HSE06 single point, 3 runs (174 atoms): 1,021 to 1,399 s each on 16 vCPUs (Intel Xeon)."]}